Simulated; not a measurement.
{"material": "amorphous Ta₇₁Ge₅Te₂₄ oxide", "family": "optical oxide films and glasses", "design": {"base": "Ta", "second": "Te", "second_percent": 24, "third": "Ge", "third_percent": 5, "fourth": null, "fourth_percent": 0}, "nominal_atomic_percent": {"Ge": 1.49, "O": 70.19, "Ta": 21.16, "Te": 7.15}, "method": "The learned potential PET-MAD-S 1.6 cooled 6 melts of about 100 atoms (starting temperature 4200 to 4300 K) at 91 to 94 K/ps, with its pressure corrected to DFT's, to 45% of their starting temperature, and then to 300 K in a few ps. r²SCAN+rVV10 then relaxed each glass's atoms and volume at 0 K. Springs kept the hot anions from pairing. So fast a quench leaves more disorder than a real glass has, and the composition may really crystallise or unmix. VASP then calculated the cells in r²SCAN+rVV10 at one k-point, without spin. A cell counts as relaxed if no force is over 0.15 eV/Å. A learned potential proposes how the ions follow a strain or a field, and directions in which it slides are pinned. That can leave one cell's modulus a fifth too high. The moduli are Voigt's averages, an upper bound. Neighbours are counted within 1.32 times the cation's usual distance to its three nearest anions, and their means are over the cations. The mean bond length averages each kind of bond's median. The formation energy is from the elements' crystals and molecules, whose runs had their own cutoff and k-meshes, with no correction. The electrons' responses are plain r²SCAN's. The spectrum is of independent electrons on a finer mesh, with the empty bands raised by HSE06's shift. Tauc's line is fitted where α is 30,000 to 200,000 per cm, and no gap is given where it ends well below the cells' lowest transitions. The index is at 633 nm, from ε∞ in a finite field, with that spectrum's dispersion.", "check_against_measurements": {"summary": "Against measurements on dense films and bulk glasses of oxides and oxynitrides, this method's mean error, and its root-mean-square error in a change, were: density 1% low and 5% (45 cases); Young's modulus 18% low and 21% (29 cases); index 1% high and 3% (34 cases); dielectric constant κ 3% low and 37% (76 cases); Tauc gap 13% low and 23% (31 cases, and 1 with no value). Over amorphous materials of all sorts, they were 1% high and 2% for 50 bond lengths, and 1% high and 13% for 53 coordination numbers. No formation energy or thermal conductivity was compared.", "properties": {"density": {"bar": "met", "least_change_taken_as_resolved": "12%"}, "Young's modulus": {"bar": "missed, with an error in a change of 21% (23% among films), against a bar of 11% and 64% for predicting no change", "least_change_taken_as_resolved": "26%"}, "refractive index": {"bar": "missed, with an error in a change of 4.1% among films, against a bar of 3.5% and 19% for predicting no change", "least_change_taken_as_resolved": "7%"}, "dielectric constant κ": {"bar": "missed, with an error in a change of 37% (45% among films), against a bar of 15% and 90% for predicting no change", "least_change_taken_as_resolved": "57%"}, "Tauc gap": {"bar": "missed, with an error in a change of 23%, against a bar of 9% and 39% for predicting no change", "least_change_taken_as_resolved": "26%"}, "mean bond length": {"bar": "missed, with an error in a change of 2.7% among films, against a bar of 2% and 22% for predicting no change", "least_change_taken_as_resolved": "4%"}, "mean coordination number": {"bar": "missed, with an error in a change of 13% (15% among films), against a bar of 10% and 69% for predicting no change", "least_change_taken_as_resolved": "17%"}}}, "density_g_per_cm3": {"mean": 6.855, "standard_error": 0.115, "cells": 6}, "youngs_modulus_gpa": {"mean": 79.087, "standard_error": 2.753, "cells": 6}, "refractive_index": {"mean": 2.088, "standard_error": 0.025, "cells": 4}, "static_dielectric_constant": {"mean": 19.263, "standard_error": 0.982, "cells": 4}, "tauc_gap_ev": {"mean": 4.332, "standard_error": 0.053, "cells": 4}, "mean_coordination": {"mean": 5.309, "standard_error": 0.063, "cells": 6}, "mean_bond_length_angstrom": {"mean": 1.954, "standard_error": 0.006, "cells": 6}, "formation_energy_ev_per_atom": {"mean": -2.536, "standard_error": 0.013, "cells": 6}, "reuss_lower_bound_on_youngs_modulus_gpa": 68.596, "neighbours": {"Ge": {"O": {"number": 4.444, "median_distance_angstrom": 1.786}}, "O": {"Ge": {"number": 0.095, "median_distance_angstrom": 1.786}, "Ta": {"number": 1.737, "median_distance_angstrom": 1.964}, "Te": {"number": 0.422, "median_distance_angstrom": 1.949}}, "Ta": {"O": {"number": 5.778, "median_distance_angstrom": 1.964}}, "Te": {"O": {"number": 4.116, "median_distance_angstrom": 1.949}}}, "spectrum": {"note": "Near and below the gap it includes the defect states that so fast a quench leaves.", "photon_energy_ev": [3.3, 3.8, 4.3, 4.8, 5.3, 5.8, 6.3, 6.8, 7.3], "epsilon_2": [0.0, 0.0, 0.008, 0.48, 1.752, 3.881, 5.297, 5.665, 5.526]}, "notes_on_the_results": {"remarks": ["HSE06's highest filled and lowest empty levels at Γ, which may be a defect's, lie 4.40, 4.28, 4.31, 4.55 eV apart in the cells. It puts the six levels on each side of the gap 0.99 eV further apart, on average, than r²SCAN does.", "Tauc's line is fitted to the cells' mean r²SCAN spectrum of independent electrons, raised by that much, where α is 30,000 to 200,000 cm⁻¹. α first reaches 10,000 cm⁻¹ at 4.60 eV and 100,000 cm⁻¹ at 5.05 eV.", "The cells' own indices are 2.152, 2.053, 2.043, 2.101, and those cells' mean density is 6.844 g/cm³."]}, "run_times": ["melt and quench on the learned potential PET-MAD-S 1.6 (with VASP's single points, to correct its pressure), 6 runs (97 to 104 atoms): 4,640 to 14,236 s each on 4 vCPUs (Intel Xeon).", "r²SCAN+rVV10 relaxation in VASP, 6 runs (97 to 104 atoms): 920 to 3,133 s each on 16 vCPUs (AMD EPYC, Intel Xeon).", "r²SCAN response to a field in VASP, 4 runs (97 to 101 atoms): 2,239 to 4,932 s each on 16 vCPUs (AMD EPYC).", "r²SCAN+rVV10 force constants in VASP, 4 runs (97 to 101 atoms): 1,200 to 1,359 s each on 16 vCPUs (AMD EPYC, Intel Xeon).", "r²SCAN+rVV10 elastic constants in VASP, 6 runs (97 to 104 atoms): 1,432 to 3,602 s each on 16 vCPUs (AMD EPYC, Intel Xeon).", "HSE06 levels in VASP, 4 runs (97 to 101 atoms): 264 to 399 s each on 16 vCPUs (AMD EPYC).", "r²SCAN optical spectrum in VASP, 4 runs (97 to 101 atoms): 607 to 1,563 s each on 16 vCPUs (AMD EPYC).", "r²SCAN response to a field in VASP (again, by damped steps, as the Born charges had missed their sum rule), 2 runs (97 to 101 atoms): 4,685 to 6,623 s each on 16 vCPUs (AMD EPYC)."]}